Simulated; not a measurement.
{"formula": "NaLiHgTe2", "space_group": "C2/m", "property": "spin–orbit splittings at the band edges", "method": {"name": "r²SCAN with spin–orbit coupling", "program": "dft", "known_error": "In our tests on 11 semiconductors with no atom heavier than tellurium, r²SCAN's split-off energies were typically 5% under the measured ones (in Carrier and Wei, arXiv:cond-mat/0403409), while its gaps are usually too narrow, and its spin splittings have had only one test against measurement (Sakano et al., arXiv:1205.3005)."}, "notes": ["The bands, and so the gap, were made self-consistent with spin–orbit coupling, with no atom moved.", "The crystal has an inversion, which with time reversal keeps every level twofold, so no band's spins are split.", "Coordinates of k are in the reciprocal axes of the conventional cell.", "The remaining notes are on the crystal's structure and ground state.", "Without spin–orbit coupling, a narrow gap in r²SCAN+rVV10 of a compound of Sb, Te, Hg or Tl can be too wide as well as too narrow.", "With spin–orbit coupling a gap in r²SCAN+rVV10 is usually too narrow, so it needn't be nearer the real one than the gap without."], "values": {"r²SCAN_gap_without_the_coupling_eV": 0.88, "r²SCAN_gap_with_the_coupling_eV": 0.72, "valence_top_at": "Γ", "conduction_bottom_at": "zone-boundary point k = (1, 0, −0.5)", "valence_spin_splitting_meV": 0, "valence_spin_splitting_coefficient_α_eV_Å": 0, "conduction_spin_splitting_meV": 0, "conduction_spin_splitting_coefficient_α_eV_Å": 0}, "structure": {"cell": {"a": 15.01, "b": 4.562, "c": 10.875, "beta": 128.09}, "sites": [["Na", "4i", 0.2233, 0, 0.1402], ["Li", "4i", 0.3595, 0, 0.5759], ["Hg", "4i", 0.0445, 0, 0.7034], ["Te", "4i", 0.1823, 0, 0.6003], ["Te", "4i", 0.4324, 0, 0.1244]], "relaxed_in": "r²SCAN+rVV10", "starting_structure": "a calculated one from the Alexandria database"}, "ground_state": {"method": "r²SCAN+rVV10", "program": "dft", "energy_above_hull_meV_per_atom": 40, "magnetic_order": "none"}, "notes_on_the_results": {"notes": ["Without the coupling, the valence edge at Γ has three levels within 296 meV. With it, the second pair of levels there lies 219 meV lower than the first, and the third 821 meV lower. The closest fit to one threefold level has a split-off energy of 676 meV. That doesn't count as a value, since without the coupling another level lies 620 meV lower, and the coupling here may be strong enough to mingle the two.", "Without the coupling, the conduction edge isn't a threefold level that lies clear of the other bands, so it gets no split-off energy."]}, "run_times": {"this_property": ["r²SCAN single point, 2 runs (10 atoms): 9 s (40 k-points) and 18 s (144 k-points) on 4 vCPUs (Intel Xeon).", "r²SCAN single point with band energies (10 atoms, 40 k-points, bands at 87 k-points): 11 s on 16 vCPUs (Intel Xeon).", "r²SCAN single point with band energies, 2 runs (10 atoms, 40 k-points, bands at 22 k-points): 15 to 24 s each on 4 vCPUs (Intel Xeon).", "r²SCAN+SOC single point with band energies (10 atoms, 40 k-points, with a search for the band edges over many further k-points): 27 s on 16 vCPUs (Intel Xeon).", "Together these used 15 vCPU-minutes."]}}